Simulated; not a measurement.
{"step": "Ti(N(CH3)2)4* → Ti(N(CH3)2)3* + N(CH3)2*", "covered_by": "H*, 24 in the cell, or 13.2 a nm²", "face": "C54-TiSi₂(111)", "about": "Part of a network of reactions for the thermal atomic layer deposition of TiSi2 on itself. The slab was cut from the crystal at rev-vdW-DF2's lattice (a = 4.805, b = 8.267, c = 8.541 Å), and is 6.9 Å thick, with its lowest 42% of atoms held and Si outermost. In rev-vdW-DF2 it had the lowest surface energy of 26 endings of 9 low-index faces that aren't polar, each in its smallest cell, at chemical potentials midway between those of the film's equilibria with its two neighbouring solids. In rev-vdW-DF2's tests of this slab with Cl, CO and an adatom, a finer k-mesh than the energies' moved an energy of adsorption by up to 0.01 eV (1.1%), a wider cell (where the site was the same) by 0.006 eV (0.5%), and more held layers by 0.04 eV (3.5%), where the percentages are of those energies' mean size. The film is taken to be this form of the crystal, though it may grow in another, or be amorphous.", "method": "Plane-wave PAW DFT in our DFT code. rev-vdW-DF2 made the structures and vibrations, from starts that learned potentials proposed, and r²SCAN+rVV10, optB88-vdW and RPBE are single points on those structures. optB88-vdW is close kin to rev-vdW-DF2, so their agreement shows little. RPBE has no dispersion, so it binds large fragments too weakly, to the slab and to each other. A star marks what is adsorbed. Energies are electronic, with no zero-point energy unless they say so. PET-MAD ran with D3 dispersion. The slab is Ti32Si64, with its lowest 40 atoms held, in a cell of 1.82 nm² by 27.5 Å, with a dipole correction. Its k-mesh is 2×2 shifted for structures and 2×2 shifted for energies, which are extrapolated from a Gaussian smearing of 0.2 eV. Each energy had a search for lower electronic states. rev-vdW-DF2's also tested for a magnet, and the other methods have spin only where it found one. In a bond or a structure the slab's atoms are marked (s) and the layer's (l), and z is from the slab's highest atom under the layer alone. Atoms count as bonded within 1.22 times the sum of their covalent radii plus 0.1 Å, and hollows of different stacking aren't told apart. Wavenumbers are with the slab held still, so by the reduced mass the stretch of a bond to one of its atoms is too low, by up to about half where that atom is much the lighter. The layer is held still too, so the stretch of a heavy atom's bond to one of its light atoms can be several times too low. The layer's copies are spectators, and whatever the equation names is added to them. Every structure has that same count, which stay whole on the slab but are arranged anew, and its energy is taken against the layer alone, as its own search arranged it, which needn't be the lowest way. What is added can squeeze the spectators into the rest of a small cell, which can cost more than on a wide face at this coverage. Only a metal atom that is added, bare or in a complex, may bond to spectators, and not if one of its ligands is their like. Any other bond to one counts as another species, and so as another step. Whether such a layer would form, or last at a process's temperature, isn't tested here. Each reactant and product is at its lowest found, in a cell of its own with the whole layer. But Ti(N(CH3)2)4* was sought by landing the free molecule, so a lower form may lie behind a barrier. A path may pass through such a form, and the values still count from the given one.", "the_layer_alone_in_rev-vdW-DF2": {"copies_by_their_bonds": {"H to 1 Si and 1 Ti": 18, "H to 1 Si": 5, "H to 1 Si and 2 Ti": 1}, "it_rebuilds_the_face": "It moves atoms of the slab by up to about 1.4 Å."}, "search": "The learned potential PET-MAD began 18 scans and 40 guesses with the bonds half made, tried tops in 80 further arrangements of the spectators, and refined the lowest. A further search put DFT's top on the clean face among the spectators. DFT tried only the lowest few paths, and a lower one may exist. Moves between sites, of the spectators too, are taken to be faster than the step.", "known_errors": ["Against 15 barriers of small molecules on Ru, Rh, Ir and NiAl, derived from measurements (three are those of functionals that match molecular beams, one of them RPBE), the mean absolute error was 0.41 eV (46% of the mean size) in rev-vdW-DF2, 0.50 (55%) in r²SCAN+rVV10, 0.35 (39%) in optB88-vdW and 0.16 (18%) in RPBE. On average rev-vdW-DF2 put the 7 from the gas 0.56 eV (77%) too low, the 5 splittings on the surface 0.29 eV (31%) too low and the 3 recombinations 0.28 eV (22%) too high. In rev-vdW-DF2, 29 differences between them of over 0.2 eV (0.87 on average) were 58% off, and 86% had the right sign. So rev-vdW-DF2 missed our pass mark (0.2 eV and 25%, with differences under 50% off and 85% right in sign). RPBE met it. Trends between faces are barely tested. No measured case had a halogen, a precursor or a large ligand, or was on Mo or a silicide.", "In all 26 whole reactions that were checked against tabulated enthalpies (of metal halides, carbonyls and RuO₄), all four methods put the way from the gaseous precursor to the film too far uphill, by a mean 1.6 to 1.9 eV a molecule (47% to 57% of the mean size). Their spread doesn't show this error, and how it's shared among the steps is unknown.", "That check is of clean faces. Among spectators only two values were checked, water's binding among O on Ru and CO's barrier to burning among O on Rh (with 0.44 of a layer, against the measured 0.5), and the mean absolute error was 0.18 eV (20% of the mean size) in rev-vdW-DF2, 0.33 (37%) in r²SCAN+rVV10, 0.18 (21%) in optB88-vdW and 0.27 (30%) in RPBE. These are too few for a pass.", "A lower arrangement may exist. A fragment that is no step's reactant has seldom had such a start.", "Of 161 random states and tops on covered faces, a search twice as long from another seed found one lower by over 0.1 eV for 29 (18%), by 1.12 eV at most, and only a higher one for 25. It found one for 1 of the 2 that had none.", "In 14 random cases with no spin in the narrower cells, VASP's r²SCAN+rVV10 gave the saddles' heights over their two ends within 0.008 eV of this program's on average (1.0% of their mean size), and 0.04 eV at worst."], "outcome": "The top is a saddle that was converged on DFT's forces, with a negative curvature along its mode. DFT relaxations from its two sides gave the structures before and after it. Those could stop at 0.05 eV/Å, so either may be a shelf and no true minimum.", "top_above_the_reactants_eV": {"covered": {"optB88-vdW": 1.66}, "clean": {"rev-vdW-DF2": 0.31, "r²SCAN+rVV10": 0.35, "optB88-vdW": 0.31, "RPBE": 0.26}}, "top_above_the_free_molecule_eV": {"covered": {"r²SCAN+rVV10": -0.38, "optB88-vdW": -0.18, "RPBE": 2.71, "signs": "differ, but only by RPBE's"}, "clean": {"rev-vdW-DF2": -1.55, "r²SCAN+rVV10": -1.68, "optB88-vdW": -1.68, "RPBE": 0.64}}, "rise_of_the_top_from_the_clean_face_eV": {"r²SCAN+rVV10": 1.3, "optB88-vdW": 1.49, "RPBE": 2.08, "signs": "agree"}, "rates": {"about": "By transition-state theory, at kT/h over the highest in free energy of the top and the two sides, with no tunnelling, diffusion or count of equivalent paths. Where two fragments meet, a constant is per site, and is to be multiplied by both coverages. The adsorbate's atoms vibrate harmonically on a rigid slab, with imaginary modes and those under 50 cm⁻¹ raised to that, which understates the entropy of what is loosely bound. They leave out the layer's own vibrations and the entropy of its arrangements. The products apart have no energy here, so no rise to them is counted.", "°C": [200, 300, 400], "forward": {"rev-vdW-DF2_zero_point_change_to_the_top_eV": 0.06, "rev-vdW-DF2_prefactor_over_the_top_at_300_°C_per_s": "2.2e+10", "log10_rate_constant_per_s": {"rev-vdW-DF2": [-4.1, -1.7, 0.1], "r²SCAN+rVV10": [-4.2, -1.7, 0.0], "optB88-vdW": [-7.8, -4.7, -2.5], "RPBE": [-16.2, -11.6, -8.4], "range": [12.1, 9.9, 8.5], "range_without_RPBE": [3.7, 3.0, 2.6]}}, "from_the_gas": {"about": "Of an ideal gas that is trapped at every collision, and then either leaves or takes this step, on 15 sites a nm². It assumes a free way to where the path begins, which may be a ready hole in the layer, so the real chance may be orders of magnitude lower.", "collisions_per_site_and_s_at_10_Pa": [5400.0, 4900.0, 4500.0], "log10_chance_per_collision_if_the_way_in_is_free": {"rev-vdW-DF2": [-9.0, -9.2, -9.4], "r²SCAN+rVV10": [-8.1, -8.5, -8.8], "optB88-vdW": [-10.3, -10.3, -10.3], "RPBE": [-41.1, -35.7, -32.0], "range": [33.0, 27.2, 23.2], "range_without_RPBE": [2.2, 1.8, 1.5]}}}, "in_rev-vdW-DF2": {"apart": {"Ti(N(CH3)2)4*": "N to 1 Si"}, "along_the_path": {"before": {"eV_against_the_top_on_the_structures_mesh": -1.19, "parting_Ti1–N6_Å": 2.29, "bonded": "Ti to 1 Si and 1 Ti; N to 1 Si (×2)"}, "top": {"eV_against_the_top_on_the_structures_mesh": 0.0, "parting_Ti1–N6_Å": 3.35, "bonded": "Ti to 2 Si and 1 Ti; N to 1 Si (×2)"}, "after": {"eV_against_the_top_on_the_structures_mesh": -0.26, "parting_Ti1–N6_Å": 3.72, "bonded": "Ti to 2 Si and 1 Ti; N to 1 Si and 1 Ti; N to 1 Si"}}, "at_the_top": {"bonds_to_the_slab_Å": {"Ti1–Si(s)": [2.82, 2.96], "Ti1–Ti(s)": [3.06], "N6–Si(s)": [1.78], "N33–Si(s)": [1.89]}, "own_bonds_Å": {"C2–N6": 1.46, "N6–C7": 1.46, "Ti1–N15": 1.92, "C11–N15": 1.45, "N15–C16": 1.46, "Ti1–N24": 1.92, "C20–N24": 1.46, "N24–C25": 1.46, "Ti1–N33": 2.15, "C29–N33": 1.48, "N33–C34": 1.48}, "bader_charge_e": -0.56, "bader_charges_e": {"Ti1": 1.69, "C2": 0.31, "N6": -1.41, "C7": 0.34, "C11": 0.33, "N15": -1.11, "C16": 0.32, "C20": 0.34, "N24": -1.11, "C25": 0.32, "C29": 0.3, "N33": -1.37, "C34": 0.3}, "work_function_eV": {"the_layer_alone": 4.49, "with_it": 3.5}, "wavenumbers_cm-1": "55i 46 74 79 86 101 105 127 129 134 155 172 181 192 193 210 225 237 255 258 262 266 270 277 288 296 302 308 327 336 353 356 369 378 457 486 517 548 570 889 921 924 940 1014 1030 1032 1033 1050 1053 1061 1071 1096 1098 1101 1106 1115 1120 1128 1130 1204 1224 1226 1227 1377 1381 1383 1384 1400 1403 1405 1406 1408 1410 1415 1417 1425 1426 1431 1433 1435 1439 1442 1445 1452 1453 1455 1461 2862 2864 2866 2870 2889 2903 2905 2906 2911 2913 2916 2927 2932 2955 2968 2984 2997 3001 3001 3018 3023 3036 3037 3051", "to_the_nearest_spectators_Å": ["H14–H(l) 2.02", "H3–H(l) 2.08", "H27–H(l) 2.30"]}}, "notes": ["In RPBE the reactant lies above the free molecule at this structure, so barriers and rates from that state mean little there."], "doubts": ["The barrier to getting through the layer from the gas has no estimate here, and may be what limits this step."], "notes_on_the_results": {"doubts": ["Ti(N(CH3)2)4*, with the layer, moves an atom of the slab by about 1.89 Å, so it doesn't simply lie on the face as that was cut.", "The top, with the layer, moves an atom of the slab by about 1.66 Å, so it doesn't simply lie on the face as that was cut."]}, "run_times": ["a search for a fragment's layers with the learned potential PET-MAD (139 atoms): 2,913 s on 16 vCPUs (AMD EPYC).", "anneals by molecular dynamics, and relaxations with a learned potential, and not DFT (120 atoms): 164 s on one shared H100.", "relaxations with a learned potential, and not DFT (120 atoms): 1 s on one shared H100.", "rev-vdW-DF2 relaxation of a slab in our DFT code, 5 runs (120 atoms): 75 to 222 s each on 16 vCPUs (AMD EPYC, Intel Xeon).", "rev-vdW-DF2 single point on a slab in our DFT code, with a search for lower electronic states, 4 runs (120 to 157 atoms): 47 to 226 s each on 16 vCPUs (AMD EPYC, Intel Xeon).", "a search for a fragment's poses with the learned potential PET-MAD (133 atoms): 2,240 s on 16 vCPUs (AMD EPYC).", "a search for a step's saddles with the learned potential PET-MAD, 3 runs (133 to 157 atoms): 3,139 to 5,481 s each on 16 vCPUs (AMD EPYC, Intel Xeon).", "a search for a fragment's poses among spectators with the learned potential PET-MAD (157 atoms): 1,279 s on 16 vCPUs (Intel Xeon).", "rev-vdW-DF2 search for a saddle and its ends in our DFT code, with the learned potential PET-MAD choosing the steps, 3 runs (157 atoms): 884 to 4,564 s each on 16 vCPUs (AMD EPYC, Intel Xeon).", "r²SCAN+rVV10 single point on a slab in our DFT code, with a search for lower electronic states, 2 runs (120 to 157 atoms): 116 to 121 s each on 16 vCPUs (AMD EPYC).", "optB88-vdW single point on a slab in our DFT code, with a search for lower electronic states, 2 runs (120 to 157 atoms): 78 to 93 s each on 16 vCPUs (Intel Xeon).", "RPBE single point on a slab in our DFT code, with a search for lower electronic states, 2 runs (120 to 157 atoms): 38 to 57 s each on 16 vCPUs (Intel Xeon).", "rev-vdW-DF2 force constants of an adsorbate by finite differences in our DFT code, 7 runs (157 atoms): 694 to 1,012 s each on 16 vCPUs (AMD EPYC)."]}